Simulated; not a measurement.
{"formula": "HfNi", "space_group": "Cmcm", "property": "relaxed structure and formation energy", "method": {"name": "r²SCAN", "program": "dft", "known_error": "On alloys and other crystals with few anions or none in our tests, it missed measured formation enthalpies by 0.05 eV per atom and volumes by 1.5% on average."}, "notes": ["A learned potential took the relaxation's first steps, and DFT finished it. No distortion of lower symmetry was looked for, except any that an order of spins or orbitals brings, so the crystal may be unstable against one.", "The values with spin–orbit coupling rest on a further run, with no atom moved. All the others leave it out.", "The hull is built from a list of measured and predicted phases of these elements, in the same method. Most of those were relaxed by a learned potential and then loosely by DFT, which in a few left the potential's cell as it was.", "In our tests the cohesive energies of 22 transition metals missed by 0.4 eV per atom on average, and a compound carries its elements' errors in proportion.", "The states at the Fermi level are averaged over about 0.1 eV.", "The formation energy is relative to hcp Hf and ferromagnetic fcc Ni."], "values": {"formation_energy_eV_per_atom": -0.5, "energy_above_hull_meV_per_atom": 0, "cohesive_energy_eV_per_atom": 6.01, "band_gap_eV": 0.0, "states_at_fermi_level_per_eV_per_atom": 0.56, "unenhanced_sommerfeld_coefficient_mJ_per_K2_per_mol_of_atoms": 1.32, "density_g_per_cm3": 12.32, "volume_Å3_per_atom": 15.98, "magnetic_order": "none", "formation_energy_with_spin_orbit_eV_per_atom": -0.509, "band_gap_with_spin_orbit_eV": 0.0, "states_at_fermi_level_with_spin_orbit_per_eV_per_atom": 0.58, "dimensions_of_bonding": 3, "is_polar": false, "nearest_neighbours_Å": {"Ni–Ni": 2.61, "Hf–Ni": 2.64}, "neighbours": {"Hf": "7 Ni (4 at 2.64 and 3 at 2.72 Å) and 8 Hf (2 at 3.21, 4 at 3.38 and 2 at 3.41 Å)", "Ni": "2 Ni at 2.61 Å and 7 Hf (4 at 2.64 and 3 at 2.72 Å)"}, "lowest_mixture_of_other_formulas": [{"formula": "Hf7Ni10", "space_group": "Cmce", "share_of_atoms": 0.654, "formation_energy_eV_per_atom": -0.482, "structure_is_from": "the Materials Project"}, {"formula": "Hf2Ni", "space_group": "I4/mcm", "share_of_atoms": 0.346, "formation_energy_eV_per_atom": -0.32, "structure_is_from": "the Materials Project"}], "energy_above_that_mixture_meV_per_atom": -75}, "measured": ["The measured enthalpy of formation is −0.501 eV per atom, by direct synthesis calorimetry, taken here to be of the form with space group Cmcm (Guo and Kleppa, Journal of Alloys and Compounds, 1998).", "A measured enthalpy of formation is usually for about 298 K, and from the elements in their standard states. It includes zero-point motion and the heat that the compound and its elements take up from 0 K, which a calculated formation energy leaves out.", "Measured: formation enthalpy -96.7 kJ/mol (by direct synthesis calorimetry).", "Measured: formation enthalpy -96.6 kJ/mol, or -0.5006 eV/atom (298 K, direct synthesis calorimetry)."], "structure": {"cell": {"a": 3.214, "b": 9.832, "c": 4.046}, "sites": [["Hf", "4c", 0, 0.1395, 0.25], ["Ni", "4c", 0, 0.4163, 0.25]], "relaxed_in": "r²SCAN", "before_relaxation": {"source": "a calculated one from the Materials Project", "space_group": "Cmcm", "cell": {"a": 3.202, "b": 9.834, "c": 4.035}, "sites": [["Hf", "4c", 0, 0.139, 0.25], ["Ni", "4c", 0, 0.4157, 0.25]]}}, "notes_on_the_results": {"notes": ["Another structure of this formula, one built by analogy with a form of TiNi, in space group P2_1/m, is level with the crystal, and has nearly the same volume.", "The relaxed crystal is itself among the listed phases, one from the Materials Project, and the Materials Project or the COD lists a sample in its space group.", "No lower state came from starting with parallel or opposed spins."]}, "run_times": {"relaxation_and_ground_state": ["r²SCAN single point, 10 runs: from 8 s (4 atoms, 144 k-points, spin-polarised) to 2.8 min (8 atoms, 240 k-points, spin-polarised, light settings) on 4 vCPUs, summing to 12 min.", "r²SCAN relaxation (4 atoms, 576 k-points, 7 steps): 2.1 min on 4 vCPUs (Intel Xeon Platinum 8259CL).", "r²SCAN relaxation (4 atoms, 3,300 k-points, 6 steps): 21 s on one H100 GPU.", "r²SCAN single point with band energies (4 atoms, 672 k-points, bands at 532 k-points): 37 s on 4 vCPUs (Intel Xeon Platinum 8488C).", "r²SCAN single point with density of states (4 atoms, 2,520 k-points): 59 s on 4 vCPUs (Intel Xeon 6975P-C).", "r²SCAN+SOC single point with density of states (4 atoms, 2,520 k-points): 3.6 min on 16 vCPUs (AMD EPYC 7R32).", "Together these used 2.0 vCPU-hours and 21 s of an H100."]}}